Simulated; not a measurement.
{"formula": "CaRhPtGa2", "space_group": "P4/nmm", "property": "optical response and colour of a metal", "method": {"name": "r²SCAN", "program": "dft", "known_error": "In our tests on 21 metals, its reflectance near 633 nm missed the measured one by 4 percentage points in the median, but by 19 to 28 in copper, TiN and AuAl₂, and in an earlier test by 38 in VN."}, "notes": ["The spectrum is that of independent particles, without local fields or spin–orbit coupling. The free electrons' damping isn't calculated, but taken as 0.1 eV. The transitions between bands are smeared by 0.1 eV, and their lifetimes, which would smooth peaks and dips, are left out.", "A reflectance is a flat surface's at normal incidence, and the colour is that of its mirror reflection in daylight. They and ε are means over polarisations. The film is free-standing and has that mean ε, and the sunlight is AM1.5G. The sphere is far smaller than the wavelength, and a value for a range is a mean over photon energy.", "The lowest plasmon is taken as the first energy at which ε₁ rises through zero with an ε₂ under 2, or under 5 if that zero is sharp. The strongest peak of energy loss can lie far higher. Over 8 eV ε₁ often grazes zero, so the plasmon can be many eV wide, and another zero could have counted. Its energy hasn't been tested against measurement."], "structure": {"origin_choice": 2, "cell": {"a": 4.29, "c": 10.025}, "sites": [["Ca", "2c", 0.25, 0.25, 0.2353], ["Rh", "2a", 0.75, 0.25, 0], ["Pt", "2c", 0.25, 0.25, 0.6324], ["Ga", "2b", 0.75, 0.25, 0.5], ["Ga", "2c", 0.25, 0.25, 0.8809]], "relaxed_in": "r²SCAN", "starting_structure": "a calculated one from the Open Quantum Materials Database"}, "values": {"unscreened_plasma_energy_of_free_electrons_eV": 4.63, "least_unscreened_plasma_energy_over_polarisations_eV": 3.52, "polarisation_of_plasmon_and_onset": "across c", "lowest_plasmon_eV": 13.12, "interband_onset_eV": null, "reflectance_percent": {"450 nm": 56, "550 nm": 64, "633 nm": 66, "650 nm": 66}, "permittivity_at_633_nm": {"ε1": -11, "ε2": 21}, "interband_ε2": {"0.5 eV": 66, "0.75 eV": 45, "1 eV": 26, "1.25 eV": 24, "1.5 eV": 28, "2 eV": 19, "3 eV": 7.9, "5 eV": 5.3}, "plasmonic_quality_−ε1/ε2_at_633_nm": 0.51, "colour_CIELAB": {"L*": 84, "a*": -1, "b*": 6, "C*": 7}, "sunlight_absorbed_by_an_opaque_piece_percent": 36, "daylight_through_a_10_nm_film_percent": 26, "width_of_hyperbolic_range_eV": 0.0, "absorption_of_a_small_sphere_in_water_um2_per_um3": {"400 to 700 nm": 22, "700 to 1350 nm": 5.2}, "mean_interband_ε2_from_800_to_2500_nm": 35}, "ground_state": {"method": "r²SCAN", "program": "dft", "energy_above_hull_meV_per_atom": 0, "magnetic_order": "none"}, "notes_on_the_results": {"notes": ["The free electrons' plasma energy is 4.63 eV (5.1 across c and 3.5 along c). The plasmon is given for light polarised across c, where the crystal conducts best. That polarisation's ε₁ first rises through zero at 5.25 eV, but with an ε₂ of 4.3 that is too damped to count as a plasmon. With such a loss a zero counts only if its width is under a fifth of its energy, and this one's width is more than that energy. The lowest zero that is sharp, or has little loss, is the plasmon at 13.12 eV.", "For light polarised across c, the ε₂ of the transitions between bands is already over 1 at 0.3 eV, the lowest energy that is looked at, so no onset is given. A clear window, in which it stays under 1 just above the plasmon, is looked for only where the plasmon lies under 5 eV.", "The absorption of a small sphere of it in water has no strong, clear peak between 0.5 and 5 eV, but rises to 74 μm² per μm³ by 5 eV. The sphere's plasmon needs ε₁ near −3.5 and a small ε₂.", "From 5.25 eV to 7.49 eV, ε₁ is negative for one polarisation and positive for another, and that is the widest of several such stretches. But to count as hyperbolic it has to be larger in size than ε₂ in both, and no such range is 0.05 eV wide. Within that stretch it comes nearest at 6.76 eV, where ε is 0.81 + 4.1i across c and −0.83 + 2.7i along c."]}, "run_times": {"this_property": ["r²SCAN single point with independent-particle optics (10 atoms, 294 k-points, 147-point k-mesh for the optics, 159 bands, k·p interpolation between the k-points): 77 s on 4 vCPUs (AMD EPYC)."]}}